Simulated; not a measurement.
{"formula": "YFe2BC", "space_group": "Cmcm", "property": "electric field gradients and quadrupole couplings", "method": {"name": "r²SCAN", "program": "dft", "known_error": "In our tests on 74 crystals, none a known magnet or with a U, 83 quadrupole couplings lay typically 10% from the measured ones, but small ones can be far off, and in four salts with nearly degenerate d orbitals Fe's Mössbauer splittings were mostly 1.6 to 3 times too large."}, "notes": ["The gradients are for atoms at rest. Vzz is the tensor's principal value of largest size. A coupling is the size of eQVzz/h, for the isotope's tabulated quadrupole moment Q (Stone, IAEA, INDC(NDS)-0833, 2021).", "The gradients are those of the magnetic state, whose order, uneven filling of the orbitals or slight distortion can give a site a gradient or an asymmetry that the structure's symmetry forbids. Where it makes a site's atoms differ, the largest is given. An NQR line leaves out the hyperfine field of that order, which would split it.", "The remaining notes are on the crystal's structure and ground state.", "r²SCAN puts the magnetic metals Cr, Fe and Co too low in energy beside many of their compounds, so one that has been made can seem unstable, most of all where that element is among its competing phases.", "r²SCAN can give a metal moments that are too large, or that the real one lacks, and can choose the wrong order."], "caution": "Some of these results are doubtful; see the notes after them.", "structure": {"cell": {"a": 3.454, "b": 10.21, "c": 6.761}, "sites": [["Y", "4c", 0, 0.4565, 0.25], ["Fe", "8f", 0, 0.1754, 0.0627], ["B", "4c", 0, 0.732, 0.25], ["C", "4a", 0, 0, 0]], "relaxed_in": "r²SCAN", "starting_structure": "a calculated one from the Alexandria database"}, "values": {"sites": {"Y": {"Vzz_1e21_V_per_m2": 6.4, "asymmetry": 0.02}, "Fe": {"Vzz_1e21_V_per_m2": 2.97, "asymmetry": 0.48}, "B": {"Vzz_1e21_V_per_m2": 0.81, "asymmetry": 0.15, "Vzz_axis": "along b", "isotope": "11B", "quadrupole_coupling_size_MHz": 0.793, "highest_NQR_line_MHz": 0.398}, "C": {"Vzz_1e21_V_per_m2": -1.29, "asymmetry": 0.65}}}, "ground_state": {"method": "r²SCAN", "program": "dft", "energy_above_hull_meV_per_atom": 101, "magnetic_order": "antiferromagnetic"}, "notes_on_the_results": {"notes": ["By Löwdin's projections, B's p orbital along the axis of Vzz holds 0.83 electrons, and the two across it 0.97 each on average. These counts move charge from anions to cations, so they compare only between sites with like neighbours, and to about 0.03 electron. In our tests an imbalance of under 0.2 electron followed the gradient poorly.", "At Y, Fe and C, a coarser mesh of k-points may change the gradient by up to a quarter, or by 0.04 × 10²¹ V/m² where it is small."]}, "run_times": {"this_property": ["r²SCAN single point with electric field gradients, 2 runs (20 atoms, spin-polarised): 47 s (384 k-points) and 1.8 min (784 k-points) on 16 vCPUs (AMD EPYC).", "r²SCAN single point (20 atoms, 384 k-points, spin-polarised): 80 s on 16 vCPUs (AMD EPYC).", "Together these used 63 vCPU-minutes."]}}